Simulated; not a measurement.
{"formula": "BaCaMgSbP", "space_group": "Cmc2_1", "property": "point defect", "of": {"defect": "Li on Ca's site"}, "method": {"name": "HSE06 supercell at one k-point, with the atoms held where r²SCAN+rVV10 left them after a search in PBEsol, and corrected for its size", "program": "VASP 6.6.1, with our DFT code for the band gap and the permittivities, and pydefect 0.10.1 for the correction", "known_error": "Only two deep acceptors' levels were checked, which were 0.06 and 0.13 eV deeper than measured; it binds localised holes less deeply than our study in r²SCAN, by up to 2 eV in the widest gaps."}, "notes": ["Charges from +1 to −1 were calculated, in a supercell of 50 atoms whose images lie 11.8 Å apart. There, at one mean-value k-point, away from Γ, VASP relaxed ten defect structures with PBEsol, and then, with r²SCAN+rVV10, the best at each charge that the defect held. A relaxation stops, often at its first step in the second functional, once it is predicted to gain under 4 meV more in the first or 8 meV in the second, and that gain is counted. One that runs out of steps may have up to 50 meV left. The size correction (after Kumagai and Oba) uses a static permittivity of 13.8 to 16.6 by axis.", "Only the nearest neighbours are listed, so longer bonds may be left out.", "A shallow level's depth isn't the hybrid's own, since the model takes its mass and permittivity from the study in r²SCAN.", "The remaining notes are on the crystal's structure and ground state.", "Without spin–orbit coupling, a narrow gap in r²SCAN+rVV10 of a compound of Sb, Te, Hg or Tl can be too wide as well as too narrow."], "values": {"host_band_gap_eV": 1.3, "stable_charges": [0, -1], "further_charges_may_be_stable": true, "transition_levels": [{"charges": "0/-1", "above_valence_band_eV": 0.04, "below_conduction_band_eV": 1.26, "kind": "shallow acceptor"}]}, "structure": {"cell": {"a": 4.514, "b": 17.364, "c": 7.668}, "sites": [["Ba", "4a", 0, 0.2166, 0], ["Ca", "4a", 0, 0.0333, 0.3654], ["Mg", "4a", 0, 0.4073, 0.1951], ["Sb", "4a", 0, 0.4344, 0.5741], ["P", "4a", 0, 0.1574, 0.6087]], "relaxed_in": "r²SCAN+rVV10", "starting_structure": "a calculated one from the Open Quantum Materials Database"}, "ground_state": {"method": "r²SCAN+rVV10", "program": "our DFT code", "energy_above_hull_meV_per_atom": 21, "magnetic_order": "none"}, "notes_on_the_results": {"notes": ["VASP then ran HSE06 on two of the defect's structures and on the perfect cell, with the atoms held. Those are the states that were stable in r²SCAN or might become so, and the hybrid hasn't tested any other charge. The valence-band top is the perfect cell's highest level, moved by r²SCAN's step from its k-point to the true top, and the gap of 1.3 eV is HSE06's by our DFT code. These values leave out spin–orbit coupling, which narrows the ground state's gap by 0.08 eV.", "As the Fermi level rises through the gap, the defect's charge goes from 0 to −1. (0/−1) is shallow: no deeper state of its hole was found, and a hydrogen-like model with a calculated band mass of 0.6 free-electron masses binds it by roughly 0.035 eV. No positive state was found to be stable in the gap (but no starting structure put a second hole into the first one's distortion).", "Counting from the valence-band top, the study from r²SCAN+rVV10's energies, in the same gap, has (0/−1) at 0.09 eV. That study's energy at a charge of 0 isn't plain r²SCAN's, whose self-interaction tends to spread a carrier. The trapped hole's energy is taken from its orbital, as calculated in the same structure without that carrier.", "At a charge of −1, it has 1 P at 2.64 Å, 4 Sb at 3.27 to 3.33 Å and 2 Mg at 3.45 to 3.48 Å, where Ca had 1 P at 2.85 Å, 4 Sb at 3.22 to 3.26 Å and 2 Mg at 3.40 Å."]}, "run_times": {"this_property": ["Our DFT code, r²SCAN single point, 2 runs (10 atoms): 9 s (36 k-points) and 18 s (160 k-points) on 4 vCPUs (AMD EPYC).", "Our DFT code, r²SCAN single point with band energies, 2 runs (10 atoms, 36 k-points): 15 s (bands at 17 k-points) and 26 s (bands at 62 k-points) on 4 vCPUs (AMD EPYC).", "Our DFT code, HSE06 single point with band energies (10 atoms, 48 k-points, bands at 1 k-point): 1.9 min on 16 vCPUs (Intel Xeon).", "Our DFT code, r²SCAN single point with band energies (10 atoms, 80 k-points, bands at 4 k-points): 23 s on 4 vCPUs (Intel Xeon).", "Our DFT code, r²SCAN DFPT Γ-point phonons, permittivity and Born charges with their ground state (10 atoms, 80 k-points, 270-point k-mesh for the density and further k-points of its own for the field's response): 2.5 min on 16 vCPUs (Intel Xeon).", "pydefect, finite-size charge corrections, 13 runs: 1 to 4 s each on 4 vCPUs (AMD EPYC), summing to 28 s.", "Its runs, timed or not, include those on the perfect crystal, and the semilocal search for the defect's structures."]}}